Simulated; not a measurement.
{"formula": "La5NiGe3", "space_group": "P6_3/mcm", "property": "Bader charges", "method": {"name": "r²SCAN, with Bader's analysis of the density", "program": "our DFT code", "known_error": "In our tests on over 100 crystals, our DFT code's and VASP's mean charges of an element differed by 0.01 e in the median, and by about 0.3 e at most, in perchlorates, where our DFT code's match a calculation with all the electrons."}, "notes": ["A Bader charge is not an oxidation state: in a salt it's usually smaller, and in an alloy it also counts how the atoms share the space.", "Our own script averages the atoms' charges, and gives any maximum of the density on a bond between two like atoms of a non-metal or metalloid to those atoms.", "Electrons between the atoms, as in an electride, count as an atom's unless the density has a maximum there."], "values": {"mean_charges_e": {"La": 1.33, "Ni": -1.19, "Ge": -1.82}, "mean_basin_volumes_Å3": {"La": 24.9, "Ni": 22.8, "Ge": 35.6}}, "structure": {"cell": {"a": 9.022, "c": 7.199}, "sites": [["La", "4d", "1/3", "2/3", 0], ["La", "6g", 0.2463, 0, 0.25], ["Ni", "2b", 0, 0, 0], ["Ge", "6g", 0.597, 0, 0.25]], "relaxed_in": "r²SCAN", "starting_structure": "a calculated one from the Alexandria database"}, "ground_state": {"method": "r²SCAN", "program": "our DFT code", "energy_above_hull_meV_per_atom": 105, "magnetic_order": "none"}, "run_times": {"this_property": ["Our DFT code, r²SCAN single point with Bader charges (18 atoms, 252 k-points): 28 s on 16 vCPUs (Intel Xeon)."]}}